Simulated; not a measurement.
{"formula": "PtSi", "space_group": "Pnma", "property": "core-level binding energy in X-ray photoemission", "of": {"line": "Pt 4f7/2"}, "method": {"name": "HSE06 without the valence electrons' spin–orbit coupling, with a core electron lifted to the Fermi level on one atom in a supercell of 32 atoms, and the valence electrons relaxed (ΔSCF)", "program": "dft", "known_error": "In our tests without moments, this calculation in HSE06 put 15 measured lines of elements past Ti too low by 0.4 to 2.8 eV, so only differences between one element's crystals should be set against measurements."}, "notes": ["The energies are the calculation's own, with no measured line to set their scale. In the supercell, the DFT code's search for a lower state of the electrons was off. Satellites, vibrations and surfaces are left out."], "values": {"binding_energy_from_the_fermi_level_eV": 71.94, "counted_from": "the Fermi level"}, "structure": {"cell": {"a": 5.616, "b": 3.61, "c": 5.95}, "sites": [["Pt", "4c", 0.0069, 0.25, 0.1938], ["Si", "4c", 0.3223, 0.25, 0.9176]], "relaxed_in": "r²SCAN", "starting_structure": "a measured one from the Crystallography Open Database"}, "ground_state": {"method": "r²SCAN", "program": "dft", "energy_above_hull_meV_per_atom": 0, "magnetic_order": "none"}, "notes_on_the_results": {"notes": ["The same calculation in plain r²SCAN gives 73.01 eV. Part of that difference is the core's own, and alike in all of the element's crystals."]}, "run_times": {"this_property": ["HSE06 single point (8 atoms, 256 k-points): 42 s on 16 vCPUs (AMD EPYC).", "HSE06 ΔSCF core-level binding energy from a ground state and a spin-polarised core-hole run (32 atoms, 4×4×4 k-mesh): 23 min on 32 vCPUs (AMD EPYC).", "r²SCAN single point (8 atoms, 256 k-points): 8 s on 4 vCPUs (AMD EPYC).", "r²SCAN ΔSCF core-level binding energy from a ground state and a spin-polarised core-hole run (32 atoms, 4×4×4 k-mesh): 95 s on 16 vCPUs (AMD EPYC).", "Together these used 13 vCPU-hours."]}}